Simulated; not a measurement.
{"formula": "Cu3S2", "space_group": "Cm", "property": "orbital make-up of the electronic states", "method": {"name": "r²SCAN, with Löwdin's projections of the states", "program": "our DFT code", "known_error": "In our tests on 61 crystals, our DFT code and VASP agreed within 0.05 eV on a centre and 1 point on a share nine times in ten, but another choice of orbitals often changes a share by 10 to 60% of itself, and typically moves a centre by 0.1 eV, or by 0.3 for an early metal's d and 0.7 for a metal's p."}, "notes": ["Our DFT code projects the states on free atoms' orbitals, made orthogonal by Löwdin's method, and our own script averages over energy, so counts and shares are approximate.", "A shell's centre is the mean energy of the middle 80% of its filled states, over all its element's atoms, and its marks are the means around their 10% and 90% points. Its count includes its share of the bonds, so a formally empty shell has one too.", "Energies are from the Fermi level, and states are counted down to −12 eV, or −17 for S 3p. A shell may have gaps between its marks, so its centre is a mean and needn't be a level. Weight in a distant band can pull a mark far out, and the centre too.", "Densities of states are of both spins, and are converged to about 5%, except beside narrow peaks and in dips. Those at the Fermi level are averaged over about 0.1 eV, so beside a steep edge they take in its tail.", "The rest of the states lies in shells that aren't named, such as most elements' outer s, or in no orbital, as between the atoms. Most metals' empty p shells aren't projected on, so their neighbours' counts and shares take in part of that weight."], "values": {"filled_shells": {"Cu 3d": {"electrons_per_atom": 9.7, "centre_eV": -2.42, "lower_mark_eV": -4.3, "upper_mark_eV": -1.1}, "S 3p": {"electrons_per_atom": 4.9, "centre_eV": -4.16, "lower_mark_eV": -6.2, "upper_mark_eV": -0.6}}, "states_at_the_fermi_level_per_eV_per_atom": 0.49, "mean_states_per_eV_per_atom_in_ranges_from_the_fermi_level": {"−1.5 to 0 eV": 0.93, "−0.3 to 0 eV": 0.63, "0 to 0.3 eV": 0.4, "0 to 1.5 eV": 0.13}, "shares_at_the_fermi_level_percent": {"Cu 3d": 49, "S 3p": 46, "the rest": 5}, "states_at_the_fermi_level_per_eV_per_atom_of_its_element": {"Cu 3d": 0.4, "S 3p": 0.56}}, "structure": {"cell": {"a": 6.739, "b": 3.757, "c": 6.643, "beta": 107.45}, "sites": [["Cu", "2a", 0, 0, 0], ["Cu", "2a", 0.1247, 0, 0.6755], ["Cu", "2a", 0.5188, 0, 0.4086], ["S", "2a", 0.1709, 0, 0.3487], ["S", "2a", 0.65, 0, 0.8692]], "relaxed_in": "r²SCAN", "starting_structure": "a calculated one from the Alexandria database"}, "ground_state": {"method": "r²SCAN", "program": "our DFT code", "energy_above_hull_meV_per_atom": 22, "magnetic_order": "none"}, "notes_on_the_results": {"notes": ["Within 1.5 eV of the Fermi level the density of states, per eV and atom and averaged over about 0.1 eV, is highest (1.30) at −1.35 eV. Within 1.5 eV of the Fermi level it is lowest (0.000) at +1.45 eV.", "The remaining notes are on the crystal's structure and ground state.", "The crystal lies 22 meV per atom above another structure of this formula, one built by analogy with a form of Cu₃Se₂, in space group P-42_1m."]}, "run_times": {"this_property": ["Our DFT code, r²SCAN single point with density of states (5 atoms, 726 k-points, 4,400-point k-mesh for the density of states): 42 s on 16 vCPUs (AMD EPYC)."]}}